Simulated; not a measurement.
{"formula": "Sr2NiMoO6", "space_group": "I4/m", "property": "lattice thermal conductivity", "of": {"temperature_K": 600}, "method": {"name": "the phonons' Boltzmann equation with three-phonon, four-phonon and isotope scattering but none by spins, and wave-like tunnelling between branches, on forces from r²SCAN+U", "program": "The DFT code, phono3py 4.13 and FourPhonon 1.3, with our own scripts for the force constants", "known_error": "In our test of r²SCAN near 300 K on 7 crystals with such strongly damped phonons, it was typically a factor of 1.4 from the measured value, and mostly too low. None of those was a metal or a magnet, or held hydrogen."}, "notes": ["The conductivity is a mean over directions, for the perfect lattice as it is at 0 K, whether or not that survives to this temperature.", "The force constants were fitted to the forces in 64 randomly displaced supercells, with Born charges found by perturbation theory with PBEsol+U, on the crystal as relaxed in that, with a U of 4.38 eV on Mo and 6.2 eV on Ni.", "The strongest bonds set the cubic forces' share, which says little of a loosely held atom.", "The carriers' medians are weighted by the heat that each mode carries, and that of the free path needn't be the product of the other two. These medians follow whichever modes still carry the heat, so more scattering can raise them.", "Branches are counted from the lowest at each wavevector.", "The phonons' mesh has 810 wavevectors, and a listed mode's share of the heat is that of all its equivalent wavevectors together. The modes nearest Γ also stand for the longer waves that the mesh misses, so their shares, and those of the lowest frequencies, depend on the mesh. The four-phonon rates are sampled at random, so the lifetime and share of a mode that is scattered mostly that way can be far off.", "Tunnelling between branches is in the conductivity, and is left out of the shares of the heat and of the medians.", "The grains' walls are taken to scatter every phonon. The values by axis within one grain have the bulk crystal's tunnelling.", "An element's sites are numbered in the order in which the structure lists them.", "The heat capacity and the diffusivity too are the vibrations' alone.", "Wavevectors q are in the reciprocal axes of the conventional cell.", "The remaining notes are on the crystal's structure and ground state.", "In our tests on oxides of divalent Mn or Ni, the gap in r²SCAN with a U was mostly too narrow, by up to 1.8 eV.", "r²SCAN+U can choose the wrong magnetic order, or give one to a crystal that really has none."], "caution": "Some of these results are doubtful; see the notes after them.", "structure": {"cell": {"a": 5.541, "c": 7.947}, "sites": [["Sr", "4d", 0, 0.5, 0.25], ["Ni", "2a", 0, 0, 0], ["Mo", "2b", 0, 0, 0.5], ["O", "4e", 0, 0, 0.2589], ["O", "8h", 0.2229, 0.2948, 0]], "relaxed_in": "r²SCAN+U (U = 2.4 eV on Ni and 2.7 eV on Mo)", "starting_structure": "a measured one from the Crystallography Open Database"}, "values": {"conductivity_W_per_m_K": 1.6, "conductivity_by_axis_W_per_m_K": {"a": 1.5, "b": 1.5, "c": 1.8}, "isotopically_pure_conductivity_W_per_m_K": 1.6, "conductivity_in_100_nm_grains_W_per_m_K": 1.5, "conductivity_by_axis_within_one_100_nm_grain_W_per_m_K": {"a": 1.4, "b": 1.4, "c": 1.7}, "frequency_below_which_heat_is_carried_in_100_nm_grains_cm-1": {"50%": 111, "90%": 375}, "percent_of_heat_by_the_lowest_three_branches_in_100_nm_grains": 42, "lattice_thermal_diffusivity_mm2_per_s": 0.5, "isochoric_heat_capacity_MJ_per_m3_K": 3.18, "heat_carriers": {"median_free_path_nm": 1.1, "median_speed_km_per_s": 2.4, "median_lifetime_ps": 0.56, "percent_of_heat_capacity_that_carries_half_the_heat": 5.1}, "frequency_below_which_heat_is_carried_cm-1": {"50%": 104, "90%": 371}, "percent_of_heat_by_frequency_cm-1": {"0 to 50": 18, "50 to 100": 30, "100 to 150": 10, "150 to 200": 16, "200 to 250": 9, "250 to 300": 4, "300 to 350": 1, "350 to 400": 4, "400 to 450": 4, "over 450": 4}, "percent_of_heat_by_branch": {"1": 14, "2": 22, "3": 8, "4": 7, "5": 2, "6": 2, "7 to 30": 44}, "modes_that_carry_the_most_heat": [{"branch": 2, "at": "q = (1/9, 0, 0)", "equivalent_wavevectors": 4, "frequency_cm-1": 24, "speed_km_per_s": 3.5, "lifetime_ps": 10, "percent_of_heat": 3.6}, {"branch": 4, "at": "q = (1/9, 1/9, 0)", "equivalent_wavevectors": 4, "frequency_cm-1": 60, "speed_km_per_s": 6.1, "lifetime_ps": 2.9, "percent_of_heat": 2.7}, {"branch": 3, "at": "q = (0, 0, 1/5)", "equivalent_wavevectors": 2, "frequency_cm-1": 54, "speed_km_per_s": 6.1, "lifetime_ps": 3.6, "percent_of_heat": 2.6}, {"branch": 2, "at": "q = (1/9, 0, 1/5)", "equivalent_wavevectors": 8, "frequency_cm-1": 36, "speed_km_per_s": 3.2, "lifetime_ps": 3.3, "percent_of_heat": 2.0}, {"branch": 1, "at": "q = (1/9, 0, 1/5)", "equivalent_wavevectors": 8, "frequency_cm-1": 35, "speed_km_per_s": 3.1, "lifetime_ps": 3.4, "percent_of_heat": 1.9}, {"branch": 2, "at": "q = (1/9, 1/9, 1/5)", "equivalent_wavevectors": 8, "frequency_cm-1": 45, "speed_km_per_s": 3.4, "lifetime_ps": 3.3, "percent_of_heat": 1.9}, {"branch": 3, "at": "q = (1/9, 0, 0)", "equivalent_wavevectors": 4, "frequency_cm-1": 44, "speed_km_per_s": 6.4, "lifetime_ps": 1.6, "percent_of_heat": 1.9}, {"branch": 2, "at": "q = (1/9, 1/9, 0)", "equivalent_wavevectors": 4, "frequency_cm-1": 35, "speed_km_per_s": 3.5, "lifetime_ps": 4.9, "percent_of_heat": 1.6}], "heat_capacity_weighted_anharmonic_linewidth_percent_of_frequency": 8.0, "cubic_forces_at_classical_thermal_displacements_percent_of_harmonic": 21, "four_phonon_percent_of_heat_carrying_phonons_scattering": 28, "tunnelling_percent_of_conductivity": 38}, "ground_state": {"method": "r²SCAN+U", "program": "dft", "energy_above_hull_meV_per_atom": 0, "magnetic_order": "antiferromagnetic"}, "notes_on_the_results": {"notes": ["The forces are those of the antiferromagnetic state that was calculated, at 0 K. Its spins then have less symmetry than the crystal, so the fit averages the force constants over their domains, and misses the harmonic forces by 0.9%. Heat that the spins carry is left out, and so is their scattering of phonons. That scattering would lower the lattice's part, above all where the spins are disordered. In our test at 300 K, MnF₂, MnO and MnTe, and NiO and Fe₂O₃ with a U, came out at 0.7 to 1.4 times their measured conductivities, but Cr₂O₃ at 3.4 times.", "The conductivity would be 30% higher without four-phonon scattering, and 1% lower in the relaxation-time approximation.", "Our own correction for the longest sound waves, which phono3py's mesh samples poorly, gives 5% of the conductivity.", "Tunnelling isn't calculated again for the mean values without four-phonon scattering, with one isotope of each element and in grains, but is held at 0.61 W/(m K).", "By the fitted force constants, the lowest optical mode at Γ is 52 cm⁻¹, with 94% of its kinetic energy on O (51% on O1 and 43% on O2); and the lowest mode of the waves that double the cell, at q = (1/2, 1/2, 0), is 46 cm⁻¹, with 71% of its kinetic energy on O (36% on O1 and 35% on O2) and 29% on Sr. But a separate calculation by frozen waves gave 35 cm⁻¹ for the lowest optical mode at Γ and 29 cm⁻¹ for the lowest mode of the waves that double the cell. So at least one of the two calculations is off there, and the conductivity may be too.", "At 600 K its phonons are strongly damped. Heat then also shifts their frequencies, which is left out, and can change the value by a third or more.", "A separate calculation of its harmonic spectrum, by frozen waves, found no imaginary mode at its own wavevectors."]}, "run_times": {"this_property": ["Drawing of randomly displaced supercells: 3 s on 4 vCPUs (Intel Xeon).", "r²SCAN+U single point, 36 runs (spin-polarised): from 14 s (60 atoms, 6 k-points) to 86 s (100 atoms, 4 k-points) on 16 vCPUs, summing to 19 min.", "r²SCAN+U single point, 4 runs (spin-polarised): from 3 s to 4 s (both of those: 100 atoms, 4 k-points) on one H100 GPU, summing to 14 s.", "r²SCAN+U single point, 28 runs (spin-polarised): from 37 s (60 atoms, 6 k-points) to 3.2 min (100 atoms, 2×2×2 k-mesh) on 4 vCPUs, summing to 46 min.", "PBEsol+U single point, 2 runs (20 atoms, spin-polarised): 18 s (32 k-points) and 47 s (168 k-points) on 4 vCPUs.", "PBEsol+U relaxation (20 atoms, 32 k-points, spin-polarised, 5 steps): 40 s on 4 vCPUs (Intel Xeon 6975P-C).", "PBEsol+U single point with band energies (20 atoms, 168 k-points, bands at 133 k-points, spin-polarised): 37 s on 16 vCPUs (AMD EPYC).", "PBEsol+U single point with band energies (20 atoms, 168 k-points, bands at 21 k-points, spin-polarised): 62 s on 4 vCPUs (Intel Xeon 6975P-C).", "PBEsol+U DFPT permittivity and Born charges with their ground state (20 atoms, 75 k-points, 144-point k-mesh for the field's response in a reduced basis, spin-polarised): 2.2 min on one H100 GPU.", "phono3py and FourPhonon, phonon Boltzmann transport with three-phonon scattering and randomly sampled four-phonon processes, after a fit of force constants to given forces (10 atoms, 810 three-phonon q-points): 3.0 min on 16 vCPUs (Intel Xeon).", "Together these used 9.4 vCPU-hours and 2.4 min of an H100."]}}